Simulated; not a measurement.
{"formula": "Ba5Zn3", "space_group": "P4/mmm", "property": "plasma frequency and Fermi velocity", "method": {"name": "r²SCAN+rVV10", "program": "The DFT code and BoltzTraP2 26.3.1", "known_error": "In our tests on 28 metals, its plasma frequencies missed the measured ones by 13% in the median and were mostly too high, most of all in the magnets Fe and FeSn, at 1.7 and 2.6 times the measured."}, "notes": ["BoltzTraP2 interpolated the bands from 180 irreducible k-points. The sums over the Fermi surface are at 300 K, without spin–orbit coupling. The plasma frequency is Drude's, unscreened. All electrons are taken to have one mean free path λ, which isn't calculated. Correlations that make electrons heavier are left out."], "caution": "The crystal's structure or ground state is in some doubt; see the notes after the results.", "structure": {"cell": {"a": 4.096, "c": 19.088}, "sites": [["Ba", "1a", 0, 0, 0], ["Ba", "2g", 0, 0, 0.2053], ["Ba", "2h", 0.5, 0.5, 0.4008], ["Zn", "1b", 0, 0, 0.5], ["Zn", "2h", 0.5, 0.5, 0.1082]], "relaxed_in": "r²SCAN+rVV10", "starting_structure": "a calculated one from the Alexandria database"}, "values": {"plasma_frequency_eV": 3.41, "rms_fermi_velocity_1e5_m_per_s": 4.21, "resistivity_times_mean_free_path_1e-16_ohm_m2": 18.7, "lowest_plasma_frequency_eV": 2.68, "highest_plasma_frequency_eV": 3.72, "resistivity_times_mean_free_path_along_best_axis_1e-16_ohm_m2": 15.3, "resistivity_times_mean_free_path_along_worst_axis_1e-16_ohm_m2": 33.9}, "ground_state": {"method": "r²SCAN+rVV10", "program": "dft", "energy_above_hull_meV_per_atom": 11, "magnetic_order": "none"}, "notes_on_the_results": {"notes": ["The plasma frequency is 3.72 eV in the ab plane and 2.68 along c, with a root mean square of 3.41. On their own k-mesh, these sums have 1.00 states per eV and atom at the Fermi level.", "The resistivity times λ is 15.3 × 10⁻¹⁶ Ω m² in the ab plane and 33.9 along c, with a harmonic mean of 18.7.", "The remaining notes are on the crystal's structure and ground state.", "Learned potentials relaxed some other structures of this formula and put them higher, and DFT didn't calculate them, so one may still be lower."]}, "run_times": {"this_property": ["r²SCAN+rVV10 single point with band energies (8 atoms, 144 k-points, bands at 40 k-points): 19 s on 4 vCPUs (AMD EPYC).", "r²SCAN+rVV10 single point with band energies, 4 runs (8 atoms, 144 k-points): from 11 s (bands at 84 k-points) to 15 s (bands at 320 k-points) on 16 vCPUs (AMD EPYC), summing to 52 s.", "BoltzTraP2, band interpolation and Boltzmann transport, 3 runs (8 atoms): from 3 s (7 bands, 40 irreducible k-points) to 3 s (8 bands, 180 irreducible k-points) on 4 vCPUs (Intel Xeon), summing to 9 s.", "Together these used 16 vCPU-minutes."]}}